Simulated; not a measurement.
{"material": "amorphous SiO₂/largely crystalline HfO₂ with an oxide layer of Bi", "family": "dipole layers between amorphous silica and largely crystalline hafnia", "design": {"dopant": "Bi", "codopant": null, "share": 50}, "added_cations_1e14_per_cm2": {"Bi": 7.26}, "method": "Learned potentials made this structure. NEP89 quenched the two films, and PET-MAD relaxed them, and then, with every mass set to 25 u, melted the middle of the stack at 5000 K, held it at 3200 K for 4.5 ps, cooled it to 1400 K in 9 ps and then to 100 K, and relaxed it. r²SCAN at 500 eV (PAW, Γ point, dipole correction) then relaxed it for up to 12 steps, towards 0.12 eV/Å. Atoms tagged 0 stayed where the potentials put them, and those tagged 2 moved as one body. The undoped stacks' and crystalline oxides' values were calculated beforehand in the DFT code, with the same PAW files. A threshold shift is the vacuum step of a blank, which is the same stack with a layer of HfO₂, less this stack's.", "check_against_measurements": "This method missed its check: for six elements, differences between mean shifts were 0.32 V off, where 0.25 was allowed and predicting no change gives 0.44. That supports a large change's direction, and not its size. The other quantities are unchecked. No measured shift was compared for Bi.", "limits": "There is no silicon channel, gate metal or fixed charge, and the layer was put at the interface by hand. The potentials have no explicit long-range electrostatics. PET-MAD's energies favour large dipoles more than r²SCAN's do, so it probably exaggerates differences between layers. The slab's free faces can set its gap. The melt's height is fixed by an assumed volume for each oxide, which the added thickness mostly repeats.", "note": "This is one small glass. Its step scatters from glass to glass by 0.6 to 1.2 V, depending on the layer, so only the mean of many is a prediction. A state's shares are as the DFT code divides it among the atoms, and another division would give other shares.", "zero_of_the_shifts": "The blank only adds HfO₂ to HfO₂, which should shift nothing, yet its vacuum step lies 0.26 ± 0.05 V from that of the stack with no layer, for an unknown cause. So the zero of these shifts is unsure by about that much, and those from the blank were mostly more negative than the measured ones.", "threshold_shift_of_all_cells_V": {"mean": -0.673, "standard_error": 0.064, "cells": 128, "mean_from_the_stack_with_no_layer": -0.408}, "r2SCAN": {"vacuum_step_hafnia_less_silica_eV": -0.422, "slab_gap_eV": 3.535, "highest_filled_state_shares": {"O": 0.94, "Si": 0.0, "Hf": 0.04, "Bi": 0.02}, "lowest_empty_state_shares": {"O": 0.46, "Si": 0.04, "Hf": 0.02, "Bi": 0.48}, "threshold_shift_V": -1.001, "largest_force_left_eV_per_angstrom": 0.108, "dopants": {"Bi": {"effective_coordination_number": 3.41, "oxygen_bond_angstrom": 2.157, "share_of_its_oxygens_on_Si": 0.43, "share_of_its_oxygens_on_Hf": 0.52}}, "Si_O_Si_bridges": 42, "oxygens_on_one_Si": 12, "O_O_bonds": 0}, "structure_from_the_learned_potentials": {"cell_angstrom": [10.5, 10.5, 30.0], "elements": "O O Si O O O O O O Si Si O Si Si Si O O O Si O O O Si O O O Si Si O O Si O O O Si O Si O O Si O O O O O Si O Si O Si Si O O Si Si Si O O O O O Si O O O O Si Si O O O O Hf Hf O Hf O O Hf O Hf O O Hf Hf O Hf O Hf O O O O O O Hf O O O O O Hf O Hf O O Hf Hf O O Hf O O O O O O O O O Hf O O O O Hf O O Hf Hf Hf O O Hf O Hf Hf O O O O O Hf O Bi O O Bi O O O O Bi O Bi Bi O O O Bi Bi O O Bi", "tags": "10000100011111010100010000011110100100011101110110011100100100010010101011121212111122212122221111112211112121212221212212112212111122222222112211111111111111111111", "positions_angstrom": [[5.34, 4.061, 10.299], [2.27, 1.735, 8.542], [4.449, 5.534, 6.344], [8.019, 7.15, 5.351], [8.524, 3.012, 6.576], [0.638, 4.304, 10.605], [5.318, 6.712, 5.603], [0.569, 9.319, 8.792], [6.514, 10.289, 7.842], [2.792, 0.758, 9.736], [3.393, 5.7, 12.014], [5.825, 8.591, 9.96], [2.772, 6.562, 14.924], [6.256, 9.291, 16.602], [6.81, 8.898, 8.659], [9.876, 8.959, 14.572], [5.598, 1.404, 5.979], [8.331, 9.033, 9.27], [6.651, 0.181, 6.244], [6.735, 7.722, 7.549], [9.37, 0.597, 7.995], [5.376, 8.713, 12.696], [8.494, 4.187, 7.688], [1.124, 5.967, 8.467], [9.398, 8.479, 7.042], [2.342, 7.92, 7.32], [1.857, 1.486, 6.954], [9.66, 3.725, 10.348], [3.894, 1.787, 10.47], [1.211, 6.897, 14.847], [8.212, 5.943, 12.045], [7.057, 4.287, 8.389], [3.729, 7.857, 14.758], [2.818, 5.676, 6.25], [5.484, 4.293, 8.734], [0.416, 1.262, 13.301], [4.62, 2.615, 6.476], [8.17, 0.663, 5.807], [8.886, 5.684, 7.272], [5.753, 7.776, 11.404], [1.882, 0.427, 11.029], [9.474, 6.799, 12.626], [1.88, 10.378, 6.722], [3.469, 4.036, 11.911], [8.333, 1.757, 13.347], [1.684, 5.212, 9.801], [4.791, 5.529, 7.939], [9.533, 1.263, 12.39], [4.655, 6.565, 11.507], [1.972, 9.331, 7.955], [1.638, 6.504, 7.0], [8.633, 4.866, 10.871], [3.158, 5.764, 16.288], [3.863, 3.409, 10.476], [9.27, 1.555, 6.672], [6.573, 7.714, 5.929], [2.23, 6.211, 10.974], [0.367, 1.914, 6.395], [4.869, 4.063, 5.744], [3.288, 10.103, 13.568], [4.868, 2.918, 8.078], [9.285, 6.987, 6.39], [3.149, 9.836, 8.947], [9.29, 10.24, 11.889], [9.59, 3.572, 8.716], [6.321, 9.27, 5.457], [4.473, 9.102, 14.034], [9.541, 9.507, 8.298], [9.572, 2.308, 11.112], [3.066, 2.214, 6.157], [2.89, 4.177, 9.416], [0.346, 6.641, 5.999], [4.718, 4.622, 20.496], [8.225, 4.262, 20.603], [1.442, 0.693, 19.077], [3.1, 0.788, 23.111], [8.277, 8.127, 18.99], [8.35, 9.88, 22.633], [4.854, 9.921, 20.512], [6.599, 7.474, 24.646], [10.186, 1.847, 19.322], [10.428, 8.562, 20.136], [3.048, 5.748, 21.103], [6.783, 1.601, 18.814], [10.1, 6.035, 23.123], [3.096, 4.661, 24.596], [8.353, 3.371, 24.219], [1.244, 3.371, 18.826], [4.851, 8.622, 24.217], [6.325, 8.535, 20.415], [1.351, 7.152, 22.83], [4.849, 1.906, 22.826], [4.85, 7.154, 22.828], [3.098, 9.912, 24.579], [8.238, 5.613, 19.087], [8.355, 9.572, 20.44], [10.125, 0.485, 21.001], [6.717, 0.5, 20.868], [8.58, 0.469, 19.01], [10.085, 5.838, 20.905], [10.098, 7.474, 24.645], [3.1, 6.035, 23.123], [10.289, 8.051, 17.178], [1.366, 4.658, 20.518], [4.807, 0.909, 19.079], [8.598, 3.954, 15.445], [6.599, 6.038, 23.12], [3.08, 2.051, 19.093], [10.104, 2.221, 24.639], [4.631, 6.264, 19.179], [8.35, 8.625, 24.218], [2.947, 2.398, 16.996], [8.355, 4.63, 22.64], [1.354, 1.905, 22.821], [1.346, 9.877, 22.632], [8.478, 3.019, 18.879], [6.602, 9.917, 24.589], [7.661, 8.574, 16.13], [4.856, 9.878, 22.633], [10.105, 4.664, 24.597], [1.438, 9.814, 20.547], [3.1, 2.218, 24.646], [6.439, 3.256, 20.319], [1.442, 6.186, 19.05], [4.846, 4.628, 22.64], [4.85, 3.371, 24.221], [9.918, 5.396, 17.282], [6.601, 4.664, 24.591], [8.059, 4.334, 17.333], [6.554, 6.973, 19.022], [9.974, 6.868, 18.955], [3.161, 8.774, 19.956], [8.349, 7.154, 22.828], [10.102, 0.786, 23.113], [6.6, 2.224, 24.642], [1.35, 8.621, 24.217], [6.6, 0.788, 23.114], [3.103, 7.472, 24.649], [10.1, 9.915, 24.588], [8.352, 1.905, 22.826], [7.459, 5.086, 13.177], [3.131, 0.571, 21.049], [1.353, 3.37, 24.219], [1.35, 4.626, 22.638], [7.182, 3.262, 14.155], [6.545, 5.777, 20.942], [3.037, 3.275, 20.686], [1.027, 3.396, 16.655], [4.336, 3.73, 18.661], [5.415, 9.666, 15.227], [6.481, 5.554, 17.271], [10.101, 3.281, 20.777], [4.73, 4.008, 16.663], [3.107, 5.72, 13.578], [3.112, 7.346, 18.225], [0.03, 8.705, 12.614], [7.191, 7.059, 11.458], [5.514, 8.305, 17.676], [6.573, 2.838, 17.196], [9.697, 6.796, 15.438], [2.446, 1.364, 12.844], [10.261, 1.884, 17.212], [6.707, 0.171, 17.304], [9.307, 9.87, 16.49]]}, "structure_after_r2SCAN": {"cell_angstrom": [10.5, 10.5, 30.0], "elements": "O O Si O O O O O O Si Si O Si Si Si O O O Si O O O Si O O O Si Si O O Si O O O Si O Si O O Si O O O O O Si O Si O Si Si O O Si Si Si O O O O O Si O O O O Si Si O O O O Hf Hf O Hf O O Hf O Hf O O Hf Hf O Hf O Hf O O O O O O Hf O O O O O Hf O Hf O O Hf Hf O O Hf O O O O O O O O O Hf O O O O Hf O O Hf Hf Hf O O Hf O Hf Hf O O O O O Hf O Bi O O Bi O O O O Bi O Bi Bi O O O Bi Bi O O Bi", "tags": "10000100011111010100010000011110100100011101110110011100100100010010101011121212111122212122221111112211112121212221212212112212111122222222112211111111111111111111", "positions_angstrom": [[5.343, 4.071, 10.299], [2.27, 1.735, 8.542], [4.449, 5.534, 6.344], [8.019, 7.15, 5.351], [8.524, 3.012, 6.576], [0.65, 4.295, 10.611], [5.318, 6.712, 5.603], [0.569, 9.319, 8.792], [6.514, 10.289, 7.842], [2.781, 0.773, 9.738], [3.353, 5.782, 12.014], [5.748, 8.63, 9.882], [2.57, 6.857, 14.78], [6.024, 9.784, 16.36], [6.81, 8.898, 8.659], [9.716, 9.342, 14.352], [5.598, 1.404, 5.979], [8.331, 9.025, 9.268], [6.651, 0.181, 6.244], [6.735, 7.722, 7.549], [9.37, 0.597, 7.995], [5.213, 8.937, 12.538], [8.494, 4.187, 7.688], [1.124, 5.967, 8.467], [9.398, 8.479, 7.042], [2.342, 7.92, 7.32], [1.857, 1.486, 6.954], [9.61, 3.907, 10.326], [3.87, 1.816, 10.5], [1.061, 7.34, 14.592], [8.238, 6.166, 11.881], [7.057, 4.287, 8.389], [3.696, 8.006, 14.606], [2.818, 5.676, 6.25], [5.484, 4.293, 8.734], [0.284, 1.436, 13.206], [4.62, 2.615, 6.476], [8.17, 0.663, 5.807], [8.886, 5.684, 7.272], [5.673, 7.9, 11.365], [1.788, 0.521, 10.975], [9.456, 7.056, 12.489], [1.88, 10.378, 6.722], [3.487, 4.118, 11.935], [8.24, 1.844, 13.517], [1.685, 5.215, 9.799], [4.791, 5.529, 7.939], [9.344, 1.466, 12.398], [4.644, 6.635, 11.565], [1.972, 9.331, 7.955], [1.638, 6.504, 7.0], [8.741, 5.25, 10.603], [2.794, 6.122, 16.204], [3.864, 3.444, 10.512], [9.27, 1.555, 6.672], [6.573, 7.714, 5.929], [2.234, 6.26, 10.918], [0.367, 1.914, 6.395], [4.869, 4.063, 5.744], [2.982, 10.15, 13.395], [4.868, 2.918, 8.078], [9.285, 6.987, 6.39], [3.149, 9.836, 8.947], [9.136, 10.506, 11.737], [9.59, 3.572, 8.716], [6.321, 9.27, 5.457], [4.292, 9.31, 13.861], [9.541, 9.507, 8.298], [9.267, 2.636, 11.237], [3.066, 2.214, 6.157], [2.892, 4.179, 9.431], [0.346, 6.641, 5.999], [4.418, 5.153, 20.25], [7.906, 4.797, 20.37], [1.135, 1.224, 18.832], [2.793, 1.344, 22.862], [7.992, 8.655, 18.749], [8.043, 10.436, 22.383], [4.549, 10.462, 20.275], [6.291, 8.031, 24.396], [9.88, 2.383, 19.078], [10.13, 9.103, 19.903], [2.748, 6.294, 20.849], [6.483, 2.098, 18.546], [9.792, 6.592, 22.873], [2.789, 5.218, 24.347], [8.046, 3.927, 23.969], [0.968, 3.898, 18.576], [4.544, 9.179, 23.967], [6.019, 9.085, 20.14], [1.044, 7.708, 22.581], [4.541, 2.463, 22.576], [4.543, 7.71, 22.578], [2.79, 10.468, 24.33], [7.938, 6.141, 18.839], [8.05, 10.114, 20.194], [9.821, 1.032, 20.748], [6.412, 1.04, 20.608], [8.28, 0.983, 18.756], [9.784, 6.389, 20.657], [9.791, 8.03, 24.396], [2.793, 6.591, 22.873], [10.054, 8.536, 16.94], [1.078, 5.191, 20.275], [4.508, 1.428, 18.826], [8.43, 4.383, 15.29], [6.292, 6.594, 22.87], [2.777, 2.565, 18.859], [9.796, 2.778, 24.39], [4.338, 6.792, 18.933], [8.043, 9.182, 23.968], [2.66, 2.89, 16.748], [8.048, 5.186, 22.39], [1.047, 2.462, 22.571], [1.038, 10.434, 22.383], [8.15, 3.53, 18.662], [6.295, 10.474, 24.339], [7.441, 9.099, 15.882], [4.548, 10.435, 22.384], [9.797, 5.22, 24.347], [1.133, 10.356, 20.306], [2.793, 2.774, 24.396], [6.129, 3.803, 20.091], [1.156, 6.744, 18.825], [4.538, 5.184, 22.39], [4.542, 3.927, 23.971], [9.665, 5.879, 17.096], [6.293, 5.221, 24.341], [7.77, 4.85, 17.123], [6.266, 7.499, 18.771], [9.675, 7.399, 18.757], [2.855, 9.317, 19.699], [8.041, 7.711, 22.579], [9.795, 1.343, 22.863], [6.293, 2.78, 24.392], [1.043, 9.178, 23.968], [6.293, 1.345, 22.864], [2.795, 8.028, 24.399], [9.792, 10.472, 24.338], [8.044, 2.462, 22.576], [7.52, 5.135, 12.869], [2.823, 1.12, 20.788], [1.045, 3.926, 23.969], [1.043, 5.182, 22.388], [7.079, 3.489, 14.056], [6.25, 6.324, 20.694], [2.737, 3.814, 20.442], [0.73, 3.9, 16.409], [4.068, 4.227, 18.413], [5.158, 10.079, 14.981], [6.187, 6.046, 17.006], [9.801, 3.835, 20.518], [4.43, 4.469, 16.414], [2.916, 5.846, 13.547], [2.808, 7.87, 18.01], [-0.048, 9.003, 12.444], [7.142, 7.278, 11.449], [5.277, 8.796, 17.415], [6.314, 3.338, 16.912], [9.528, 7.222, 15.241], [2.303, 1.506, 12.79], [9.954, 2.402, 16.983], [6.399, 0.693, 17.033], [9.108, 10.355, 16.194]]}, "run_times": ["melt and quench of 2 cells with the learned potential PET-MAD, 64 runs (164 atoms): 2,056 to 6,137 s each on 4 vCPUs (AMD EPYC, Intel Xeon).", "r²SCAN relaxation, 128 runs (164 atoms): 102 to 1,683 s each on 16 vCPUs (AMD EPYC, Intel Xeon).", "HSE06 single point, 4 runs (164 atoms): 392 to 1,036 s each on 16 vCPUs (AMD EPYC, Intel Xeon)."]}